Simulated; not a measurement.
{"series": "recombinative desorption, as the site changes (reaction: H* + H* → H₂(g); crystal: Si; face: (110); cover of the other sites: H; site's atoms: Ge and Ge)", "what_changes": "the site", "about": "These values are gathered from the members' own records, and the series may have further members that aren't given here. A pair of members is compared in the methods that have both. The methods disagree on it if two put it in opposite orders, each by more than any stated margin, and it's otherwise too close to tell if one is within that margin. Signs are counted likewise. A percentage is null where the mean size is within the margin. Agreement between methods doesn't show that they're right.", "quantities": [{"quantity": "the barrier from the lowest earlier minimum on the surface to the saddle, in eV", "methods_and_checks": [{"for": ["at two bonded surface atoms (Ge–H and Ge–H)"], "about": "Plane-wave PAW DFT on slabs in the DFT code, with no zero-point terms. A learned potential proposed the structures, r²SCAN+rVV10 converged them, and any other method is a single point on those. This sort of step missed our check against measurements. Against 6 measured barriers to the desorption of H₂ from Si, Ge and diamond, and of HCl and HBr from Ge, with zero-point terms added and the lowest of our mechanisms for each, r²SCAN+rVV10 was off by 0.33 eV on average (15% of their mean size), and too high in 4. On the same structures the error was 0.34 eV (15%) in HSE06-D3(BJ), 0.43 eV (19%) in rev-vdW-DF2, 0.49 eV (21%) in RPBE. Of 8 differences over 0.3 eV between those cases, r²SCAN+rVV10 had the right sign in 8, and was off by 0.63 eV (39%) on average. Most of the references rest on desorption peaks with an assumed prefactor, and are uncertain by about 15%. The largest misses, on diamond, are each for one mechanism. RPBE has no dispersion term, so can put a state that dispersion binds, as it does a large adsorbed molecule, far too high. The methods' agreement is therefore also counted without it. A value “on a cluster” is a hybrid's on the slab, corrected to the named method on a cluster that is cut from it, and so isn't independent of that hybrid's."}, {"for": ["at two top atoms that face each other across a trough (Ge–H and Ge–H)"], "about": "Plane-wave PAW DFT on slabs in the DFT code, with no zero-point terms. A learned potential proposed the structures, r²SCAN+rVV10 converged them, and any other method is a single point on those. This sort of step missed our check against measurements. Against 6 measured barriers to the desorption of H₂ from Si, Ge and diamond, and of HCl and HBr from Ge, with zero-point terms added and the lowest of our mechanisms for each, r²SCAN+rVV10 was off by 0.33 eV on average (15% of their mean size), and too high in 4. On the same structures the error was 0.34 eV (15%) in HSE06-D3(BJ), 0.43 eV (19%) in rev-vdW-DF2, 0.49 eV (21%) in RPBE. Of 8 differences over 0.3 eV between those cases, r²SCAN+rVV10 had the right sign in 8, and was off by 0.63 eV (39%) on average. Most of the references rest on desorption peaks with an assumed prefactor, and are uncertain by about 15%. The largest misses, on diamond, are each for one mechanism. RPBE has no dispersion term, so can put a state that dispersion binds, as it does a large adsorbed molecule, far too high. The methods' agreement is therefore also counted without it."}], "members": [{"member": "at two bonded surface atoms (Ge–H and Ge–H)", "note": "Its own record lists a doubt.", "r²SCAN+rVV10": 2.49, "CCSD(T) on a cluster": 2.7, "HSE06-D3(BJ)": 2.51, "rev-vdW-DF2": 2.25, "RPBE": 2.28, "ωB97M-V on a cluster": 2.69}, {"member": "at two top atoms that face each other across a trough (Ge–H and Ge–H)", "r²SCAN+rVV10": 1.84, "HSE06-D3(BJ)": 1.85, "rev-vdW-DF2": 1.69, "RPBE": 1.68}], "agreement": {"margin": 0.03, "all methods but CCSD(T) on a cluster and RPBE and ωB97M-V on a cluster": {"on_each_member's_sign": {"agree": 2, "disagree": 0}, "on_each_pair's_order": {"agree": 1, "disagree": 0}}, "all methods": {"on_each_member's_sign": {"agree": 2, "disagree": 0}, "on_each_pair's_order": {"agree": 1, "disagree": 0}}, "HSE06-D3(BJ) against r²SCAN+rVV10": {"on_each_member's_sign": {"agree": 2, "disagree": 0}, "on_each_pair's_order": {"agree": 1, "disagree": 0}, "mean_difference": 0.015, "mean_absolute_difference_as_percent_of_the_mean_size": 0.7, "mean_absolute_difference_in_changes_between_members_as_percent_of_their_mean_size": 1.5}, "rev-vdW-DF2 against r²SCAN+rVV10": {"on_each_member's_sign": {"agree": 2, "disagree": 0}, "on_each_pair's_order": {"agree": 1, "disagree": 0}, "mean_difference": -0.195, "mean_absolute_difference_as_percent_of_the_mean_size": 9.0, "mean_absolute_difference_in_changes_between_members_as_percent_of_their_mean_size": 13.8}, "RPBE against r²SCAN+rVV10": {"on_each_member's_sign": {"agree": 2, "disagree": 0}, "on_each_pair's_order": {"agree": 1, "disagree": 0}, "mean_difference": -0.185, "mean_absolute_difference_as_percent_of_the_mean_size": 8.5, "mean_absolute_difference_in_changes_between_members_as_percent_of_their_mean_size": 7.7}}}, {"quantity": "the largest rise on the whole way from the reactants to the products, any desorption included, in eV", "methods_and_checks": [{"for": ["at two bonded surface atoms (Ge–H and Ge–H)"], "about": "Plane-wave PAW DFT on slabs in the DFT code, with no zero-point terms. A learned potential proposed the structures, r²SCAN+rVV10 converged them, and any other method is a single point on those. This sort of step missed our check against measurements. Against 6 measured barriers to the desorption of H₂ from Si, Ge and diamond, and of HCl and HBr from Ge, with zero-point terms added and the lowest of our mechanisms for each, r²SCAN+rVV10 was off by 0.33 eV on average (15% of their mean size), and too high in 4. On the same structures the error was 0.34 eV (15%) in HSE06-D3(BJ), 0.43 eV (19%) in rev-vdW-DF2, 0.49 eV (21%) in RPBE. Of 8 differences over 0.3 eV between those cases, r²SCAN+rVV10 had the right sign in 8, and was off by 0.63 eV (39%) on average. Most of the references rest on desorption peaks with an assumed prefactor, and are uncertain by about 15%. The largest misses, on diamond, are each for one mechanism. RPBE has no dispersion term, so can put a state that dispersion binds, as it does a large adsorbed molecule, far too high. The methods' agreement is therefore also counted without it. A value “on a cluster” is a hybrid's on the slab, corrected to the named method on a cluster that is cut from it, and so isn't independent of that hybrid's."}, {"for": ["at two top atoms that face each other across a trough (Ge–H and Ge–H)"], "about": "Plane-wave PAW DFT on slabs in the DFT code, with no zero-point terms. A learned potential proposed the structures, r²SCAN+rVV10 converged them, and any other method is a single point on those. This sort of step missed our check against measurements. Against 6 measured barriers to the desorption of H₂ from Si, Ge and diamond, and of HCl and HBr from Ge, with zero-point terms added and the lowest of our mechanisms for each, r²SCAN+rVV10 was off by 0.33 eV on average (15% of their mean size), and too high in 4. On the same structures the error was 0.34 eV (15%) in HSE06-D3(BJ), 0.43 eV (19%) in rev-vdW-DF2, 0.49 eV (21%) in RPBE. Of 8 differences over 0.3 eV between those cases, r²SCAN+rVV10 had the right sign in 8, and was off by 0.63 eV (39%) on average. Most of the references rest on desorption peaks with an assumed prefactor, and are uncertain by about 15%. The largest misses, on diamond, are each for one mechanism. RPBE has no dispersion term, so can put a state that dispersion binds, as it does a large adsorbed molecule, far too high. The methods' agreement is therefore also counted without it."}], "members": [{"member": "at two bonded surface atoms (Ge–H and Ge–H)", "note": "Its own record lists a doubt.", "r²SCAN+rVV10": 2.49, "CCSD(T) on a cluster": 2.7, "HSE06-D3(BJ)": 2.51, "rev-vdW-DF2": 2.25, "RPBE": 2.28, "ωB97M-V on a cluster": 2.69}, {"member": "at two top atoms that face each other across a trough (Ge–H and Ge–H)", "r²SCAN+rVV10": 1.84, "HSE06-D3(BJ)": 1.85, "rev-vdW-DF2": 1.69, "RPBE": 1.68}], "agreement": {"margin": 0.03, "all methods but CCSD(T) on a cluster and RPBE and ωB97M-V on a cluster": {"on_each_member's_sign": {"agree": 2, "disagree": 0}, "on_each_pair's_order": {"agree": 1, "disagree": 0}}, "all methods": {"on_each_member's_sign": {"agree": 2, "disagree": 0}, "on_each_pair's_order": {"agree": 1, "disagree": 0}}, "HSE06-D3(BJ) against r²SCAN+rVV10": {"on_each_member's_sign": {"agree": 2, "disagree": 0}, "on_each_pair's_order": {"agree": 1, "disagree": 0}, "mean_difference": 0.015, "mean_absolute_difference_as_percent_of_the_mean_size": 0.7, "mean_absolute_difference_in_changes_between_members_as_percent_of_their_mean_size": 1.5}, "rev-vdW-DF2 against r²SCAN+rVV10": {"on_each_member's_sign": {"agree": 2, "disagree": 0}, "on_each_pair's_order": {"agree": 1, "disagree": 0}, "mean_difference": -0.195, "mean_absolute_difference_as_percent_of_the_mean_size": 9.0, "mean_absolute_difference_in_changes_between_members_as_percent_of_their_mean_size": 13.8}, "RPBE against r²SCAN+rVV10": {"on_each_member's_sign": {"agree": 2, "disagree": 0}, "on_each_pair's_order": {"agree": 1, "disagree": 0}, "mean_difference": -0.185, "mean_absolute_difference_as_percent_of_the_mean_size": 8.5, "mean_absolute_difference_in_changes_between_members_as_percent_of_their_mean_size": 7.7}}}, {"quantity": "the reaction energy, in eV", "methods_and_checks": [{"for": ["at two bonded surface atoms (Ge–H and Ge–H)"], "about": "Plane-wave PAW DFT on slabs in the DFT code, with no zero-point terms. A learned potential proposed the structures, r²SCAN+rVV10 converged them, and any other method is a single point on those. This sort of step missed our check against measurements. Against 6 measured barriers to the desorption of H₂ from Si, Ge and diamond, and of HCl and HBr from Ge, with zero-point terms added and the lowest of our mechanisms for each, r²SCAN+rVV10 was off by 0.33 eV on average (15% of their mean size), and too high in 4. On the same structures the error was 0.34 eV (15%) in HSE06-D3(BJ), 0.43 eV (19%) in rev-vdW-DF2, 0.49 eV (21%) in RPBE. Of 8 differences over 0.3 eV between those cases, r²SCAN+rVV10 had the right sign in 8, and was off by 0.63 eV (39%) on average. Most of the references rest on desorption peaks with an assumed prefactor, and are uncertain by about 15%. The largest misses, on diamond, are each for one mechanism. RPBE has no dispersion term, so can put a state that dispersion binds, as it does a large adsorbed molecule, far too high. The methods' agreement is therefore also counted without it. A value “on a cluster” is a hybrid's on the slab, corrected to the named method on a cluster that is cut from it, and so isn't independent of that hybrid's."}, {"for": ["at two top atoms that face each other across a trough (Ge–H and Ge–H)"], "about": "Plane-wave PAW DFT on slabs in the DFT code, with no zero-point terms. A learned potential proposed the structures, r²SCAN+rVV10 converged them, and any other method is a single point on those. This sort of step missed our check against measurements. Against 6 measured barriers to the desorption of H₂ from Si, Ge and diamond, and of HCl and HBr from Ge, with zero-point terms added and the lowest of our mechanisms for each, r²SCAN+rVV10 was off by 0.33 eV on average (15% of their mean size), and too high in 4. On the same structures the error was 0.34 eV (15%) in HSE06-D3(BJ), 0.43 eV (19%) in rev-vdW-DF2, 0.49 eV (21%) in RPBE. Of 8 differences over 0.3 eV between those cases, r²SCAN+rVV10 had the right sign in 8, and was off by 0.63 eV (39%) on average. Most of the references rest on desorption peaks with an assumed prefactor, and are uncertain by about 15%. The largest misses, on diamond, are each for one mechanism. RPBE has no dispersion term, so can put a state that dispersion binds, as it does a large adsorbed molecule, far too high. The methods' agreement is therefore also counted without it."}], "members": [{"member": "at two bonded surface atoms (Ge–H and Ge–H)", "note": "Its own record lists a doubt.", "r²SCAN+rVV10": 1.53, "CCSD(T) on a cluster": 1.59, "HSE06-D3(BJ)": 1.54, "rev-vdW-DF2": 1.16, "RPBE": 1.01, "ωB97M-V on a cluster": 1.61}, {"member": "at two top atoms that face each other across a trough (Ge–H and Ge–H)", "r²SCAN+rVV10": 1.74, "HSE06-D3(BJ)": 1.8, "rev-vdW-DF2": 1.59, "RPBE": 1.42}], "agreement": {"margin": 0.03, "all methods but CCSD(T) on a cluster and RPBE and ωB97M-V on a cluster": {"on_each_member's_sign": {"agree": 2, "disagree": 0}, "on_each_pair's_order": {"agree": 1, "disagree": 0}}, "all methods": {"on_each_member's_sign": {"agree": 2, "disagree": 0}, "on_each_pair's_order": {"agree": 1, "disagree": 0}}, "HSE06-D3(BJ) against r²SCAN+rVV10": {"on_each_member's_sign": {"agree": 2, "disagree": 0}, "on_each_pair's_order": {"agree": 1, "disagree": 0}, "mean_difference": 0.035, "mean_absolute_difference_as_percent_of_the_mean_size": 2.1, "mean_absolute_difference_in_changes_between_members_as_percent_of_their_mean_size": 23.8}, "rev-vdW-DF2 against r²SCAN+rVV10": {"on_each_member's_sign": {"agree": 2, "disagree": 0}, "on_each_pair's_order": {"agree": 1, "disagree": 0}, "mean_difference": -0.26, "mean_absolute_difference_as_percent_of_the_mean_size": 15.9, "mean_absolute_difference_in_changes_between_members_as_percent_of_their_mean_size": 104.8}, "RPBE against r²SCAN+rVV10": {"on_each_member's_sign": {"agree": 2, "disagree": 0}, "on_each_pair's_order": {"agree": 1, "disagree": 0}, "mean_difference": -0.42, "mean_absolute_difference_as_percent_of_the_mean_size": 25.7, "mean_absolute_difference_in_changes_between_members_as_percent_of_their_mean_size": 95.2}}}]}